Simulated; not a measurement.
{"formula": "La10OSe14", "space_group": "I4_1/acd", "property": "a calculation that gave no result", "of": "relaxed structure and ground state", "method": {"name": "r²SCAN", "program": "VASP 6.6.1", "in_general": "The crystal is relaxed with density functional theory in VASP, a plane-wave PAW code, using r²SCAN, a meta-GGA functional, with spin. DFT starts from a learned potential's guess (PET-MAD or PET-OMat) where that lies near the starting structure, and from the starting structure too where the guess goes far. A few collinear magnetic orders are tried wherever a moment survives, and the relaxation keeps the starting symmetry unless such an order lowers it. All this is at 0 K, for perfectly ordered crystals, without zero-point energy, spin–orbit coupling, a Hubbard U or long-range dispersion forces. VASP gives the energies, forces and stresses, and our own optimiser moves the atoms and the cell, with the stress corrected for the finite cutoff."}, "notes": ["Its times may leave out other runs that it had begun."], "structure": {"relaxed_in": null, "starting_structure": "a measured one from the Crystallography Open Database", "before_relaxation": {"space_group": "I4_1/acd", "origin_choice": 2, "cell": {"a": 15.92, "c": 21.065}, "sites": [["La", "16f", 0.1333, 0.3833, 0.125], ["La", "32g", 0.0043, 0.3796, 0.3096], ["La", "32g", 0.13, 0.0269, 0.0472], ["O", "8a", 0, 0.25, 0.375], ["Se", "16e", 0.3552, 0, 0.25], ["Se", "32g", 0.0219, 0.1187, 0.5012], ["Se", "32g", 0.0391, 0.071, 0.1717], ["Se", "32g", 0.1578, 0.0705, 0.9073]]}}, "notes_on_the_results": {"notes": ["It was stopped before it finished."]}, "run_times": {"this_calculation": ["The learned potential PET-MAD, first guess at the structure, which DFT may not use (100 atoms): 20 s on 4 vCPUs (AMD EPYC).", "VASP, r²SCAN single point (100 atoms, 4 k-points, spin-polarised, light settings): 3.0 h on 16 vCPUs (AMD EPYC).", "The learned potential PET-OMat, finite-difference Hessian to precondition DFT's relaxation (100 atoms): 18 s on 4 vCPUs (AMD EPYC).", "VASP, r²SCAN relaxation, unfinished (100 atoms, 4 k-points): 6.0 h on 16 vCPUs (AMD EPYC).", "Together these used 143 vCPU-hours."]}}